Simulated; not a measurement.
{"formula": "Tl4Ta2S11", "space_group": "P-1", "property": "the band gap in LAK, TASK, mTASK or HLE17, semilocal stand-ins for a hybrid", "method": {"name": "a meta-GGA made for gaps, starting from the crystal as relaxed in r²SCAN+rVV10", "program": "VASP 6.6.1", "settings": {"functional": "LAK"}, "run_in": "LAK", "in_general": "Each meta-GGA is self-consistent on the ground state's structure and magnetic order, without spin–orbit coupling. Against measured gaps, our mean signed errors for s–p semiconductors and for insulators over 4.5 eV were: TASK +0.1 and −0.5 eV, mTASK +0.4 and +0.5, LAK −0.2 and −2.4, HLE17 −0.3 and −1.7, and r²SCAN −0.6 and −2.5. All were low for oxides with empty d shells, and TASK averaged −0.7 in oxides and fluorides. VASP gives the levels, and our own scripts find the band edges. Any check in GPAW calls Libxc through a wrapper of our own for LAK and HLE17, and makes some of its PAW files afresh."}, "structure": {"cell": {"a": 7.716, "b": 8.872, "c": 13.251, "alpha": 73.02, "beta": 88.76, "gamma": 85.9}, "sites": [["Tl", "2i", 0.0035, 0.278, 0.3834], ["Tl", "2i", 0.2494, 0.5902, 0.9169], ["Tl", "2i", 0.2819, 0.0278, 0.9316], ["Tl", "2i", 0.4347, 0.2391, 0.522], ["Ta", "2i", 0.1644, 0.8887, 0.3105], ["Ta", "2i", 0.3824, 0.631, 0.198], ["S", "2i", 0.0295, 0.3208, 0.616], ["S", "2i", 0.0966, 0.9337, 0.7484], ["S", "2i", 0.1028, 0.5589, 0.1532], ["S", "2i", 0.1081, 0.8003, 0.1318], ["S", "2i", 0.1322, 0.1381, 0.1693], ["S", "2i", 0.2296, 0.9593, 0.4571], ["S", "2i", 0.2307, 0.5989, 0.3903], ["S", "2i", 0.3826, 0.5156, 0.685], ["S", "2i", 0.4583, 0.3467, 0.257], ["S", "2i", 0.4666, 0.8675, 0.2465], ["S", "2i", 0.4813, 0.2994, 0.9636]], "relaxed_in": "r²SCAN+rVV10", "starting_structure": "a measured one from the Crystallography Open Database"}, "values": {"band_gap_in_LAK_in_eV": 1.81, "excess_of_the_least_direct_gap_over_the_band_gap_in_LAK_in_eV": 0.07}, "notes_on_the_results": {"notes": ["Band gap in LAK, by VASP, on the structure that r²SCAN+rVV10 gave: 1.81 eV, indirect, from a point near k = (−0.16, 0.21, 0.03) to the zone-boundary point k = (0, 0, 0.5). The least direct gap is 1.87 eV, at a point near k = (−0.17, 0.29, 0.22). Here k is in the reciprocal axes of the conventional cell.", "Band gap in r²SCAN+rVV10 itself, by our DFT code in the ground state: 1.59 eV, indirect, from a point near k = (−0.16, 0.21, 0.04) to the zone-boundary point k = (0, 0, 0.5)."]}, "run_times": {"this_calculation": ["VASP, LAK ground state and band-edge search (34 atoms, 18 k-points): 1.8 h on 16 vCPUs (AMD EPYC)."]}}